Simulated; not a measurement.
{"formula": "K2NaMnO4", "space_group": "Fddd", "property": "dielectric response", "method": {"name": "r²SCAN+U (U = 1.7 eV on Mn) finite displacements for the vibrations and the Born charges, by forces and Berry phases, and HSE06 perturbation theory for the electronic permittivity, at 0 K, in its magnetic order", "program": "dft", "known_error": "In our tests of this method on magnetic insulators in which HSE06 gave a value, most of them with a U, the electronic permittivity was typically 5% from the measured one (12 crystals, whose mean errors reached 10%), and the static one typically 7% (15, many measured at room temperature, whose mean errors reached 21%)."}, "notes": ["Perturbation theory here doesn't take r²SCAN with spin, so the electronic permittivity is HSE06's, on the same structure.", "The indices and the reflectance, at normal incidence, hold well below the gap and above the vibrations, and the polarisability is by Clausius and Mossotti's relation. A single permittivity is a mean over directions, and the single index and the reflectance follow from the mean electronic permittivity. The principal indices are listed lowest first, and the birefringence is their spread.", "Tensors have x along a and y in the plane of a and b, and a Born tensor is that of the atom at its site's listed position, with a row for each direction of the field. An element's sites are numbered in the structure's order.", "The listed frequencies are harmonic, at Γ and transverse, with each degenerate set given once. Stability away from Γ wasn't calculated.", "The remaining notes are on the crystal's structure and ground state.", "In our tests on oxides, the gap in r²SCAN with a U missed measured ones by 0.5 eV on average, and was about as often too wide as too narrow.", "r²SCAN+U can choose the wrong magnetic order, or give one to a crystal that really has none."], "caution": "The crystal's structure or ground state is in some doubt; see the notes after the results.", "structure": {"origin_choice": 2, "cell": {"a": 10.355, "b": 11.293, "c": 17.022}, "sites": [["K", "16e", 0.3052, 0.125, 0.125], ["K", "16g", 0.125, 0.125, 0.5148], ["Na", "16g", 0.125, 0.125, 0.283], ["Mn", "16f", 0.125, 0.3819, 0.125], ["O", "32h", 0.0066, 0.03, 0.3811], ["O", "32h", 0.1157, 0.2947, 0.2058]], "relaxed_in": "r²SCAN+U (U = 1.7 eV on Mn)", "starting_structure": "a calculated one from the Materials Project"}, "values": {"static_permittivity": 9.37, "electronic_permittivity": 2.79, "ionic_permittivity": 6.58, "refractive_index": 1.67, "principal_refractive_indices": [1.661, 1.663, 1.686], "birefringence": 0.025, "reflectance_below_the_gap": 0.063, "electronic_polarisability_Å3_per_formula_unit": 11.1, "static_permittivity_tensor": [[10.5, 0, 0], [0, 7.37, 0], [0, 0, 10.2]], "electronic_permittivity_tensor": [[2.76, 0, 0], [0, 2.84, 0], [0, 0, 2.77]], "born_charges_e": [{"site": "K1", "mean": 1.29, "tensor": [[1.4, 0, 0], [0, 1.4, 0.04], [0, -0.11, 1.07]]}, {"site": "K2", "mean": 1.12, "tensor": [[1.0, 0.09, 0], [0.07, 1.08, 0], [0, 0, 1.28]]}, {"site": "Na", "mean": 1.14, "tensor": [[1.21, 0.13, 0], [0.02, 1.05, 0], [0, 0, 1.14]]}, {"site": "Mn", "mean": 2.96, "tensor": [[2.81, 0, 0.16], [0, 3.17, 0], [-0.07, 0, 2.9]]}, {"site": "O1", "mean": -1.62, "tensor": [[-2.14, 0.73, -0.12], [0.9, -1.65, 0.02], [-0.03, 0.04, -1.05]]}, {"site": "O2", "mean": -1.64, "tensor": [[-1.07, -0.04, -0.04], [-0.08, -1.7, 0.83], [0.14, 0.83, -2.15]]}], "infrared_active_frequencies_cm-1": [60, 68, 74, 90, 92, 96, 105, 120, 123, 123, 134, 146, 146, 150, 151, 157, 169, 171, 171, 237, 259, 264, 300, 314, 331, 337, 342, 344, 362, 767, 770, 772, 801, 805, 817], "permittivity_that_each_adds": [0.6, 0.06, 1.32, 0.29, 0.44, 0.01, 0.01, 0.0, 0.2, 0.02, 0.08, 0.0, 0.73, 0.29, 0.2, 0.82, 0.18, 0.02, 0.16, 0.12, 0.14, 0.13, 0.0, 0.02, 0.04, 0.08, 0.06, 0.0, 0.07, 0.04, 0.19, 0.13, 0.03, 0.1, 0.0], "other_optical_frequencies_cm-1": [57, 62, 62, 75, 82, 87, 92, 92, 100, 101, 103, 111, 120, 122, 122, 126, 130, 145, 148, 151, 153, 154, 158, 158, 164, 166, 174, 176, 195, 213, 217, 231, 240, 241, 243, 307, 317, 322, 324, 326, 342, 343, 349, 350, 359, 374, 375, 375, 784, 799, 800, 804, 810, 816, 817, 818, 819, 837], "highest_polar_longitudinal_frequency_cm-1": 863}, "ground_state": {"method": "r²SCAN+U", "program": "dft", "energy_above_hull_meV_per_atom": 0, "magnetic_order": "antiferromagnetic", "kind_of_order_is_decided_in_this_method": false}, "notes_on_the_results": {"notes": ["Of the 6.58 that the ions add to the mean permittivity, 1.32 comes from the vibration at 74 cm⁻¹ (kinetic energy 46% O, 41% K and 13% Mn), 0.82 from that at 157 cm⁻¹ (54% K and 34% O) and 0.73 from that at 146 cm⁻¹ (71% K and 18% O). The lowest vibration that adds 0.1 or more is at 60 cm⁻¹ (89% O), and adds 0.60. The polar vibrations' mean frequency, weighted by what each adds and taken over inverse squares, is 102 cm⁻¹.", "The lowest optical vibration's kinetic energy is 62% O, 18% Na and 11% K, and the highest one's 74% O and 26% Mn.", "The structure's symmetry forbids piezoelectricity.", "For comparison, the crystal was relaxed again and calculated wholly in PBEsol, with a U of 3.9 eV on Mn. Its volume there is 0.3% smaller. Its gap on the k-mesh is then 2.08 eV. That gives a mean electronic permittivity of 3.13 and a static one of 11.8, with the lowest vibration at 47 cm⁻¹. That relaxation, and any run in PBEsol with phonons or Berry phases, count in this record's times, but not in its values.", "The remaining notes are on the crystal's structure and ground state.", "The magnetic order is undecided, since the lowest states are too close to rank with confidence.", "The gap depends on the order: in r²SCAN+U and on the same k-points, another state, with a net moment of 2.0 μB per formula unit, has a gap that is 0.32 eV narrower."]}, "run_times": {"this_property": ["r²SCAN+U finite-difference Γ-point phonons with their ground state (32 atoms, 32 k-points, spin-polarised): 94 min on 16 vCPUs (Intel Xeon).", "r²SCAN+U single point with Berry-phase polarisation, 20 runs (32 atoms, 4×4×4 k-mesh, spin-polarised): 2.1 to 12 min each on 16 vCPUs, summing to 88 min.", "r²SCAN+U single point with Berry-phase polarisation, 6 runs (32 atoms, 4×4×4 k-mesh, spin-polarised): 23 to 25 s each on one H100 GPU, summing to 2.4 min.", "HSE06 single point (32 atoms, 9 k-points, spin-polarised): 4.8 min on 16 vCPUs (AMD EPYC).", "HSE06 DFPT permittivity and Born charges with their ground state (32 atoms, 9 k-points, spin-polarised): 13 min on 32 vCPUs (AMD EPYC).", "PBEsol+U single point (32 atoms, 3×3×3 k-mesh, spin-polarised): 11 s on 16 vCPUs (AMD EPYC).", "PBEsol+U single point, 2 runs (32 atoms, spin-polarised): 30 s (3×3×3 k-mesh) and 2.8 min (75 k-points) on 4 vCPUs.", "PBEsol+U search for the lowest filling of the orbitals (32 atoms, 9 k-points, spin-polarised, light settings): 20 s on 4 vCPUs (Intel Xeon 6975P-C).", "PBEsol+U relaxation (32 atoms, 3×3×3 k-mesh, spin-polarised, 5 steps): 33 s on 4 vCPUs (AMD EPYC 9R45).", "PBEsol+U single point with band energies (32 atoms, 75 k-points, bands at 46 k-points, spin-polarised): 1.8 min on 4 vCPUs (Intel Xeon 6975P-C).", "PBEsol+U single point with band energies (32 atoms, 75 k-points, bands at 13 k-points, spin-polarised): 26 s on 16 vCPUs (AMD EPYC).", "PBEsol+U DFPT Γ-point phonons, permittivity and Born charges with their ground state (32 atoms, 32 k-points, 32-point k-mesh for the field's response in a reduced basis, spin-polarised): 48 min on 16 vCPUs (AMD EPYC).", "Together these used 70 vCPU-hours and 2.4 min of an H100."]}}